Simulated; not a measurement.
{"formula": "V2CuAl", "space_group": "P4/mmm", "property": "orbital make-up of the electronic states", "method": {"name": "r²SCAN, with Löwdin's projections of the states", "program": "our DFT code", "known_error": "In our tests on 61 crystals, our DFT code and VASP agreed within 0.05 eV on a centre and 1 point on a share nine times in ten, but another choice of orbitals often changes a share by 10 to 60% of itself, and typically moves a centre by 0.1 eV, or by 0.3 for an early metal's d and 0.7 for a metal's p."}, "notes": ["Our DFT code projects the states on free atoms' orbitals, made orthogonal by Löwdin's method, and our own script averages over energy, so counts and shares are approximate.", "A shell's centre is the mean energy of the middle 80% of its filled states, over all its element's atoms, and its marks are the means around their 10% and 90% points. Its count includes its share of the bonds, so a formally empty shell has one too.", "Energies are from the Fermi level, and states are counted down to −12 eV, or −17 for V 3d and Al 3p. A shell may have gaps between its marks, so its centre is a mean and needn't be a level. Weight in a distant band can pull a mark far out, and the centre too.", "Densities of states are of both spins, and are converged to about 5%, except beside narrow peaks and in dips. Those at the Fermi level are averaged over about 0.1 eV, so beside a steep edge they take in its tail.", "The rest of the states lies in shells that aren't named, such as most elements' outer s, or in no orbital, as between the atoms. Most metals' empty p shells aren't projected on, so their neighbours' counts and shares take in part of that weight.", "The remaining notes are on the crystal's structure and ground state.", "r²SCAN can give a metal moments that are too large, or that the real one lacks, and can choose the wrong order."], "structure": {"cell": {"a": 3.6, "c": 4.163}, "sites": [["V", "2e", 0, 0.5, 0.5], ["Cu", "1a", 0, 0, 0], ["Al", "1c", 0.5, 0.5, 0]], "relaxed_in": "r²SCAN", "starting_structure": "a calculated one from the Alexandria database"}, "values": {"filled_shells": {"V 3d": {"electrons_per_atom": 4.0, "centre_eV": -1.51, "lower_mark_eV": -3.8, "upper_mark_eV": -0.5}, "Cu 3d": {"electrons_per_atom": 9.7, "centre_eV": -3.46, "lower_mark_eV": -4.2, "upper_mark_eV": -2.2}, "Al 3p": {"electrons_per_atom": 2.6, "centre_eV": -3.12, "lower_mark_eV": -6.1, "upper_mark_eV": -0.8}}, "states_at_the_fermi_level_per_eV_per_atom": 0.45, "mean_states_per_eV_per_atom_in_ranges_from_the_fermi_level": {"−1.5 to 0 eV": 1.05, "−0.3 to 0 eV": 0.49, "0 to 0.3 eV": 0.4, "0 to 1.5 eV": 0.44}, "shares_at_the_fermi_level_percent": {"V 3d": 72, "Al 3p": 9, "Cu 3d": 5, "the rest": 14}, "states_at_the_fermi_level_per_eV_per_atom_of_its_element": {"V 3d": 0.65, "Cu 3d": 0.096, "Al 3p": 0.17}}, "ground_state": {"method": "r²SCAN", "program": "our DFT code", "energy_above_hull_meV_per_atom": 17, "magnetic_order": "antiferromagnetic"}, "notes_on_the_results": {"notes": ["Within 1.5 eV of the Fermi level the density of states, per eV and atom and averaged over about 0.1 eV, is highest (1.50) at −0.80 eV. It stays above half of that from −2.23 to −0.38 eV, which reaches beyond those 1.5 eV. Within 1.5 eV of the Fermi level it is lowest (0.24) at +0.95 eV."]}, "run_times": {"this_property": ["Our DFT code, r²SCAN single point with density of states (8 atoms, 500 k-points, 2,592-point k-mesh for the density of states, spin-polarised): 17 s on 16 vCPUs (AMD EPYC)."]}}